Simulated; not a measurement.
{"series": "Ions by the loss of O from SiOClX, in the gas", "what_changes": "the ligand X", "about": "These values are gathered from the members' own records, and the series may have further members that aren't given here. A pair of members is compared in the methods that have both. The methods disagree on it if two put it in opposite orders, each by more than any stated margin, and it's otherwise too close to tell if one is within that margin. Signs are counted likewise. A percentage is null where the mean size is within the margin. Agreement between methods doesn't show that they're right.", "quantities": [{"quantity": "the threshold at 0 K of dissociative attachment, with the electron on what is lost, in eV", "methods_and_checks": ["A threshold is the least energy that an electron has to bring for the parts at rest, with no barrier or resonance calculated, and a negative one means that the step gives out energy. Single points in PySCF, in a triple-zeta basis with diffuse functions (quadruple zeta for CCSD(T)), on ωB97X-D3(BJ) structures, with a shared spin–orbit shift and, unless the value is vertical, zero-point energy. A member may never have been made. Each ion has the lowest form that any start reached. Other isomers weren't searched for, and may lie lower. Thresholds of attachment aren't checked against measurements."], "members": [{"member": "e⁻ + Si(O)MeCl → SiMeCl + O⁻ (X = Me)", "ωB97M-V": 4.58, "PBE0-D3(BJ)": 4.65, "r²SCAN-D4": 4.81, "B2GP-PLYP-D3(BJ)": 4.77, "CCSD(T)": 4.72}, {"member": "e⁻ + SiOClBr → SiClBr + O⁻ (X = Br)", "ωB97M-V": 3.88, "PBE0-D3(BJ)": 3.96, "r²SCAN-D4": 4.12, "B2GP-PLYP-D3(BJ)": 4.09, "CCSD(T)": 4.07}, {"member": "e⁻ + SiOCl(OH) → SiCl(OH) + O⁻ (X = OH, hydroxo)", "ωB97M-V": 3.95, "PBE0-D3(BJ)": 4.04, "r²SCAN-D4": 4.21, "B2GP-PLYP-D3(BJ)": 4.16, "CCSD(T)": 4.15}], "agreement": {"margin": 0.05, "all methods": {"on_each_member's_sign": {"agree": 3, "disagree": 0}, "on_each_pair's_order": {"agree": 3, "disagree": 0}}, "PBE0-D3(BJ) against ωB97M-V": {"on_each_member's_sign": {"agree": 3, "disagree": 0}, "on_each_pair's_order": {"agree": 3, "disagree": 0}, "mean_difference": 0.08, "mean_absolute_difference_as_percent_of_the_mean_size": 1.9, "mean_absolute_difference_in_changes_between_members_as_percent_of_their_mean_size": 2.9}, "r²SCAN-D4 against ωB97M-V": {"on_each_member's_sign": {"agree": 3, "disagree": 0}, "on_each_pair's_order": {"agree": 3, "disagree": 0}, "mean_difference": 0.243, "mean_absolute_difference_as_percent_of_the_mean_size": 5.9, "mean_absolute_difference_in_changes_between_members_as_percent_of_their_mean_size": 4.3}, "B2GP-PLYP-D3(BJ) against ωB97M-V": {"on_each_member's_sign": {"agree": 3, "disagree": 0}, "on_each_pair's_order": {"agree": 3, "disagree": 0}, "mean_difference": 0.203, "mean_absolute_difference_as_percent_of_the_mean_size": 4.9, "mean_absolute_difference_in_changes_between_members_as_percent_of_their_mean_size": 2.9}, "CCSD(T) against ωB97M-V": {"on_each_member's_sign": {"agree": 3, "disagree": 0}, "on_each_pair's_order": {"agree": 3, "disagree": 0}, "mean_difference": 0.177, "mean_absolute_difference_as_percent_of_the_mean_size": 4.3, "mean_absolute_difference_in_changes_between_members_as_percent_of_their_mean_size": 8.6}}}, {"quantity": "the threshold at 0 K of dissociative ionisation, in eV", "methods_and_checks": ["A threshold is the least energy that an electron has to bring for the parts at rest, with no barrier or resonance calculated, and a negative one means that the step gives out energy. Single points in PySCF, in a triple-zeta basis with diffuse functions (quadruple zeta for CCSD(T)), on ωB97X-D3(BJ) structures, with a shared spin–orbit shift and, unless the value is vertical, zero-point energy. A member may never have been made. Each ion has the lowest form that any start reached. Other isomers weren't searched for, and may lie lower. The check that follows covers only the members that are marked as within it. On 16 measured thresholds of dissociative ionisation (of halomethanes, three hydrides and three carbonyls), ωB97M-V is off by a mean of 0.25 eV (2.1%), which passes the limit of 3% that was set beforehand, as do its trends."], "members": [{"member": "e⁻ + Si(O)MeCl → SiMeCl⁺ + O + 2 e⁻ (X = Me)", "ωB97M-V": 14.62, "PBE0-D3(BJ)": 14.42, "r²SCAN-D4": 14.6, "B2GP-PLYP-D3(BJ)": 14.61, "CCSD(T)": 14.74}, {"member": "e⁻ + SiOClBr → SiClBr⁺ + O + 2 e⁻ (X = Br)", "ωB97M-V": 14.79, "PBE0-D3(BJ)": 14.6, "r²SCAN-D4": 14.77, "B2GP-PLYP-D3(BJ)": 14.78, "CCSD(T)": 14.9}, {"member": "e⁻ + SiOCl(OH) → SiCl(OH)⁺ + O + 2 e⁻ (X = OH, hydroxo)", "ωB97M-V": 14.86, "PBE0-D3(BJ)": 14.68, "r²SCAN-D4": 14.82, "B2GP-PLYP-D3(BJ)": 14.85, "CCSD(T)": 14.98}], "agreement": {"margin": 0.05, "all methods": {"on_each_member's_sign": {"agree": 3, "disagree": 0}, "on_each_pair's_order": {"agree": 2, "disagree": 0, "too_close_to_tell": 1}}, "PBE0-D3(BJ) against ωB97M-V": {"on_each_member's_sign": {"agree": 3, "disagree": 0}, "on_each_pair's_order": {"agree": 3, "disagree": 0}, "mean_difference": -0.19, "mean_absolute_difference_as_percent_of_the_mean_size": 1.3, "mean_absolute_difference_in_changes_between_members_as_percent_of_their_mean_size": 8.3}, "r²SCAN-D4 against ωB97M-V": {"on_each_member's_sign": {"agree": 3, "disagree": 0}, "on_each_pair's_order": {"agree": 2, "disagree": 0, "too_close_to_tell": 1}, "mean_difference": -0.0267, "mean_absolute_difference_as_percent_of_the_mean_size": 0.2, "mean_absolute_difference_in_changes_between_members_as_percent_of_their_mean_size": 8.3}, "B2GP-PLYP-D3(BJ) against ωB97M-V": {"on_each_member's_sign": {"agree": 3, "disagree": 0}, "on_each_pair's_order": {"agree": 3, "disagree": 0}, "mean_difference": -0.01, "mean_absolute_difference_as_percent_of_the_mean_size": 0.1, "mean_absolute_difference_in_changes_between_members_as_percent_of_their_mean_size": 0.0}, "CCSD(T) against ωB97M-V": {"on_each_member's_sign": {"agree": 3, "disagree": 0}, "on_each_pair's_order": {"agree": 3, "disagree": 0}, "mean_difference": 0.117, "mean_absolute_difference_as_percent_of_the_mean_size": 0.8, "mean_absolute_difference_in_changes_between_members_as_percent_of_their_mean_size": 4.2}}}, {"quantity": "the threshold at 0 K of dissociative attachment, with the electron on what remains, in eV", "methods_and_checks": ["A threshold is the least energy that an electron has to bring for the parts at rest, with no barrier or resonance calculated, and a negative one means that the step gives out energy. Single points in PySCF, in a triple-zeta basis with diffuse functions (quadruple zeta for CCSD(T)), on ωB97X-D3(BJ) structures, with a shared spin–orbit shift and, unless the value is vertical, zero-point energy. A member may never have been made. Each ion has the lowest form that any start reached. Other isomers weren't searched for, and may lie lower. Thresholds of attachment aren't checked against measurements."], "members": [{"member": "e⁻ + Si(O)MeCl → SiMeCl⁻ + O (X = Me)", "ωB97M-V": 5.33, "PBE0-D3(BJ)": 5.08, "r²SCAN-D4": 5.28, "B2GP-PLYP-D3(BJ)": 5.34, "CCSD(T)": 5.28}, {"member": "e⁻ + SiOClBr → SiClBr⁻ + O (X = Br)", "ωB97M-V": 4.13, "PBE0-D3(BJ)": 3.9, "r²SCAN-D4": 4.14, "B2GP-PLYP-D3(BJ)": 4.16, "CCSD(T)": 4.15}, {"member": "e⁻ + SiOCl(OH) → SiCl(OH)⁻ + O (X = OH, hydroxo)", "ωB97M-V": 5.1, "PBE0-D3(BJ)": 4.87, "r²SCAN-D4": 5.11, "B2GP-PLYP-D3(BJ)": 5.14, "CCSD(T)": 5.13}], "agreement": {"margin": 0.05, "all methods": {"on_each_member's_sign": {"agree": 3, "disagree": 0}, "on_each_pair's_order": {"agree": 3, "disagree": 0}}, "PBE0-D3(BJ) against ωB97M-V": {"on_each_member's_sign": {"agree": 3, "disagree": 0}, "on_each_pair's_order": {"agree": 3, "disagree": 0}, "mean_difference": -0.237, "mean_absolute_difference_as_percent_of_the_mean_size": 4.9, "mean_absolute_difference_in_changes_between_members_as_percent_of_their_mean_size": 1.7}, "r²SCAN-D4 against ωB97M-V": {"on_each_member's_sign": {"agree": 3, "disagree": 0}, "on_each_pair's_order": {"agree": 3, "disagree": 0}, "mean_difference": -0.01, "mean_absolute_difference_as_percent_of_the_mean_size": 0.5, "mean_absolute_difference_in_changes_between_members_as_percent_of_their_mean_size": 5.0}, "B2GP-PLYP-D3(BJ) against ωB97M-V": {"on_each_member's_sign": {"agree": 3, "disagree": 0}, "on_each_pair's_order": {"agree": 3, "disagree": 0}, "mean_difference": 0.0267, "mean_absolute_difference_as_percent_of_the_mean_size": 0.5, "mean_absolute_difference_in_changes_between_members_as_percent_of_their_mean_size": 2.5}, "CCSD(T) against ωB97M-V": {"on_each_member's_sign": {"agree": 3, "disagree": 0}, "on_each_pair's_order": {"agree": 3, "disagree": 0}, "mean_difference": 0.0, "mean_absolute_difference_as_percent_of_the_mean_size": 0.7, "mean_absolute_difference_in_changes_between_members_as_percent_of_their_mean_size": 6.7}}}]}